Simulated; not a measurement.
{"material": "amorphous SiO₂/largely crystalline HfO₂ with an oxide layer of 50% Ba and 50% P", "family": "dipole layers between amorphous silica and largely crystalline hafnia", "design": {"dopant": "P", "codopant": "Ba", "share": 50}, "added_cations_1e14_per_cm2": {"Ba": 3.63, "P": 3.63}, "method": "Learned potentials made this structure. NEP89 quenched the two films, and PET-MAD relaxed them, and then, with every mass set to 25 u, melted the middle of the stack at 5000 K, held it at 3200 K for 4.5 ps, cooled it to 1400 K in 9 ps and then to 100 K, and relaxed it. r²SCAN at 500 eV (PAW, Γ point, dipole correction) then relaxed it for up to 12 steps, towards 0.12 eV/Å. Atoms tagged 0 stayed where the potentials put them, and those tagged 2 moved as one body. The undoped stacks' and crystalline oxides' values were calculated beforehand in the DFT code, with the same PAW files. A threshold shift is the vacuum step of a blank, which is the same stack with a layer of HfO₂, less this stack's. In trials with P alone, no chain of bonds joined the silica to the hafnia in 3 of 16 cells. The shift of such a cell is that of two separate faces with the oxide between them, and not of a bonded gate stack.", "check_against_measurements": "This method missed its check: for six elements, differences between mean shifts were 0.32 V off, where 0.25 was allowed and predicting no change gives 0.44. That supports a large change's direction, and not its size. The other quantities are unchecked. No measured shift was compared for Ba. No measured shift was compared for P.", "limits": "There is no silicon channel, gate metal or fixed charge, and the layer was put at the interface by hand. The potentials have no explicit long-range electrostatics. PET-MAD's energies favour large dipoles more than r²SCAN's do, so it probably exaggerates differences between layers. The slab's free faces can set its gap. The melt's height is fixed by an assumed volume for each oxide, which the added thickness mostly repeats.", "note": "This is one small glass. Its step scatters from glass to glass by 0.6 to 1.2 V, depending on the layer, so only the mean of many is a prediction. A state's shares are as the DFT code divides it among the atoms, and another division would give other shares.", "zero_of_the_shifts": "The blank only adds HfO₂ to HfO₂, which should shift nothing, yet its vacuum step lies 0.26 ± 0.05 V from that of the stack with no layer, for an unknown cause. So the zero of these shifts is unsure by about that much, and those from the blank were mostly more negative than the measured ones.", "threshold_shift_of_all_cells_V": {"mean": -0.84, "standard_error": 0.082, "cells": 128, "mean_from_the_stack_with_no_layer": -0.575}, "r2SCAN": {"vacuum_step_hafnia_less_silica_eV": 0.325, "slab_gap_eV": 3.334, "highest_filled_state_shares": {"O": 0.95, "Si": 0.0, "Hf": 0.03, "Ba": 0.02, "P": 0.0}, "lowest_empty_state_shares": {"O": 0.62, "Si": 0.37, "Hf": 0.0, "Ba": 0.01, "P": 0.0}, "threshold_shift_V": -1.845, "largest_force_left_eV_per_angstrom": 0.068, "dopants": {"Ba": {"effective_coordination_number": 5.27, "oxygen_bond_angstrom": 2.715, "share_of_its_oxygens_on_Si": 0.17, "share_of_its_oxygens_on_Hf": 0.61}, "P": {"effective_coordination_number": 3.93, "oxygen_bond_angstrom": 1.541, "share_of_its_oxygens_on_Si": 0.12, "share_of_its_oxygens_on_Hf": 0.62}}, "Si_O_Si_bridges": 45, "oxygens_on_one_Si": 5, "O_O_bonds": 0}, "structure_from_the_learned_potentials": {"cell_angstrom": [10.5, 10.5, 30.0], "elements": "O Si O Si O O O Si O O Si Si O O Si Si O Si O Si O O O O O O Si O O Si Si O Si O O O O O O O O O Si O Si Si Si Si O O O O O O O O Si Si O O O O Si Si O O Si O O O O Si O O Hf O Hf O O O O O O O Hf Hf O Hf O O O O O O O O O O O Hf O Hf O O O Hf Hf O Hf O Hf O O O O Hf O O O O O Hf Hf Hf O Hf O Hf O O O O O Hf Hf O Hf Hf Hf O Hf O Hf O Ba P Ba O O O O P O O Ba O O O O P O O P O O Ba", "tags": "1001101011100111000101100011100111001000000110010111100010001011001111101211211111111112221221112222222121112221222121212221111122212112222111221111111111111111111111", "positions_angstrom": [[3.248, 5.238, 12.279], [8.084, 5.656, 6.54], [2.458, 1.23, 7.736], [10.154, 4.452, 13.272], [4.158, 6.159, 9.882], [4.621, 7.228, 5.445], [1.815, 3.038, 9.877], [8.967, 0.831, 7.125], [6.592, 6.612, 12.494], [6.044, 8.135, 10.39], [3.796, 3.759, 12.849], [7.81, 8.662, 6.742], [7.625, 8.585, 8.375], [9.643, 4.093, 9.679], [3.379, 6.491, 11.272], [6.681, 9.266, 9.47], [8.011, 5.58, 8.169], [2.859, 3.557, 5.707], [8.404, 7.239, 6.213], [7.582, 5.443, 11.871], [5.014, 1.647, 7.183], [10.237, 8.982, 15.954], [0.374, 5.432, 14.251], [6.356, 9.006, 6.11], [0.539, 3.223, 7.905], [4.599, 8.04, 7.909], [5.93, 2.76, 11.122], [0.457, 4.415, 11.814], [8.573, 5.024, 13.067], [5.016, 5.669, 5.859], [3.93, 6.607, 8.335], [7.563, 10.25, 10.429], [1.267, 7.356, 9.219], [2.454, 2.849, 13.265], [9.648, 1.973, 6.176], [4.716, 5.544, 7.437], [10.186, 1.992, 11.108], [10.43, 6.488, 8.893], [6.643, 5.344, 5.775], [5.637, 10.237, 8.698], [2.336, 6.854, 8.093], [2.965, 3.714, 7.319], [6.07, 1.26, 8.33], [6.462, 1.5, 12.061], [5.829, 7.962, 11.981], [10.417, 3.417, 6.386], [4.815, 8.59, 6.379], [10.015, 1.507, 12.669], [9.85, 0.458, 8.419], [10.123, 9.775, 11.057], [8.683, 0.537, 12.855], [3.377, 0.511, 13.581], [1.925, 7.101, 10.729], [3.967, 4.629, 5.112], [7.546, 1.38, 7.683], [0.984, 8.976, 8.984], [7.366, 0.135, 11.989], [3.644, 0.997, 6.594], [3.87, 9.921, 6.164], [9.304, 4.615, 6.155], [4.401, 3.046, 11.492], [1.226, 3.705, 5.404], [9.134, 5.584, 9.343], [0.323, 3.395, 10.569], [8.76, 9.914, 6.337], [3.258, 1.998, 5.348], [10.394, 9.985, 9.575], [6.477, 9.361, 12.646], [6.009, 2.267, 9.584], [6.808, 4.116, 11.332], [9.84, 2.848, 13.573], [2.073, 2.758, 8.271], [2.598, 3.288, 18.283], [3.242, 9.122, 23.066], [6.659, 3.718, 20.512], [8.352, 8.21, 21.234], [1.49, 8.008, 23.351], [1.529, 7.949, 21.156], [8.676, 2.923, 21.278], [3.686, 1.108, 19.464], [0.726, 0.021, 19.884], [5.29, 7.138, 16.427], [4.923, 2.909, 21.334], [1.556, 5.798, 17.364], [3.172, 3.023, 20.333], [3.263, 6.847, 20.665], [6.201, 9.712, 19.439], [10.24, 0.095, 24.454], [8.489, 4.192, 24.88], [4.988, 4.192, 24.888], [10.219, 6.516, 19.75], [8.492, 1.387, 24.829], [1.492, 9.446, 24.878], [5.005, 7.885, 21.279], [7.261, 2.196, 16.928], [2.685, 5.014, 20.454], [10.239, 9.122, 23.065], [8.488, 9.444, 24.88], [4.989, 6.635, 24.831], [3.241, 5.342, 24.456], [10.237, 1.345, 22.87], [3.242, 0.092, 24.457], [1.487, 6.636, 24.823], [8.958, 0.087, 20.805], [1.486, 1.388, 24.827], [10.193, 1.715, 20.346], [10.248, 8.811, 20.349], [10.429, 3.941, 19.511], [6.74, 0.093, 24.456], [3.242, 3.872, 23.065], [8.488, 2.757, 23.354], [6.994, 7.105, 18.756], [6.736, 3.873, 23.067], [3.242, 1.346, 22.874], [4.99, 9.443, 24.884], [10.339, 5.373, 17.997], [6.734, 6.596, 22.874], [9.282, 6.824, 16.929], [6.737, 9.124, 23.064], [1.394, 2.583, 21.208], [10.239, 6.595, 22.87], [8.488, 8.008, 23.354], [6.738, 5.341, 24.458], [9.929, 5.016, 21.062], [5.487, 5.365, 20.495], [6.114, 8.464, 17.64], [6.691, 1.609, 20.043], [3.314, 6.735, 17.035], [1.492, 4.194, 24.88], [3.241, 6.596, 22.873], [4.993, 1.386, 24.833], [9.238, 3.865, 16.927], [8.491, 6.634, 24.824], [5.361, 1.079, 18.538], [6.716, 6.898, 20.648], [10.241, 3.87, 23.065], [4.99, 8.005, 23.355], [1.491, 2.757, 23.353], [10.241, 5.342, 24.453], [8.028, 5.324, 20.998], [7.068, 10.445, 21.053], [3.639, 7.548, 18.799], [4.989, 2.755, 23.357], [6.738, 1.347, 22.873], [6.649, 5.082, 15.68], [3.96, 3.428, 17.605], [2.051, 10.388, 17.415], [9.244, 1.832, 18.487], [4.917, 3.794, 13.974], [9.759, 8.82, 18.394], [4.342, 2.16, 16.827], [2.205, 1.4, 13.912], [4.984, 3.329, 18.809], [5.147, 10.183, 17.091], [5.557, 1.055, 14.846], [7.646, 3.856, 18.733], [8.398, 6.166, 10.666], [1.847, 1.495, 15.359], [4.163, 4.708, 16.81], [8.364, 2.873, 17.759], [2.601, 8.157, 15.994], [7.856, 8.877, 16.717], [9.307, 8.378, 16.974], [4.217, 7.663, 12.11], [0.92, 0.799, 13.129], [1.077, 7.868, 14.058]]}, "structure_after_r2SCAN": {"cell_angstrom": [10.5, 10.5, 30.0], "elements": "O Si O Si O O O Si O O Si Si O O Si Si O Si O Si O O O O O O Si O O Si Si O Si O O O O O O O O O Si O Si Si Si Si O O O O O O O O Si Si O O O O Si Si O O Si O O O O Si O O Hf O Hf O O O O O O O Hf Hf O Hf O O O O O O O O O O O Hf O Hf O O O Hf Hf O Hf O Hf O O O O Hf O O O O O Hf Hf Hf O Hf O Hf O O O O O Hf Hf O Hf Hf Hf O Hf O Hf O Ba P Ba O O O O P O O Ba O O O O P O O P O O Ba", "tags": "1001101011100111000101100011100111001000000110010111100010001011001111101211211111111112221221112222222121112221222121212221111122212112222111221111111111111111111111", "positions_angstrom": [[3.206, 5.278, 12.245], [8.084, 5.656, 6.54], [2.458, 1.23, 7.736], [10.086, 4.515, 13.236], [4.142, 6.184, 9.883], [4.621, 7.228, 5.445], [1.792, 3.048, 9.869], [8.967, 0.831, 7.125], [6.551, 6.664, 12.468], [6.037, 8.146, 10.371], [3.712, 3.789, 12.788], [7.81, 8.662, 6.742], [7.625, 8.585, 8.375], [9.617, 4.103, 9.641], [3.348, 6.536, 11.27], [6.683, 9.276, 9.469], [8.011, 5.58, 8.169], [2.859, 3.557, 5.707], [8.404, 7.239, 6.213], [7.518, 5.486, 11.837], [5.014, 1.647, 7.183], [9.438, 9.168, 15.597], [0.282, 5.54, 14.182], [6.356, 9.006, 6.11], [0.539, 3.223, 7.905], [4.599, 8.04, 7.909], [5.864, 2.816, 11.081], [0.399, 4.45, 11.775], [8.513, 5.052, 13.0], [5.016, 5.669, 5.859], [3.93, 6.607, 8.335], [7.531, 10.299, 10.406], [1.263, 7.358, 9.214], [2.339, 2.926, 13.17], [9.648, 1.973, 6.176], [4.716, 5.544, 7.437], [10.121, 2.011, 11.05], [10.43, 6.488, 8.893], [6.643, 5.344, 5.775], [5.637, 10.237, 8.698], [2.336, 6.854, 8.093], [2.965, 3.714, 7.319], [6.07, 1.26, 8.33], [6.404, 1.561, 12.014], [5.785, 8.01, 11.96], [10.417, 3.417, 6.386], [4.815, 8.59, 6.379], [9.937, 1.573, 12.625], [9.85, 0.458, 8.419], [10.03, 9.656, 11.025], [8.628, 0.582, 12.797], [3.241, 0.634, 13.666], [1.898, 7.127, 10.717], [3.967, 4.629, 5.112], [7.546, 1.38, 7.683], [0.984, 8.976, 8.984], [7.298, 0.194, 11.959], [3.644, 0.997, 6.594], [3.87, 9.921, 6.164], [9.304, 4.615, 6.155], [4.324, 3.075, 11.424], [1.226, 3.705, 5.404], [9.124, 5.603, 9.349], [0.29, 3.413, 10.549], [8.76, 9.914, 6.337], [3.258, 1.998, 5.348], [10.366, 9.956, 9.569], [6.416, 9.42, 12.603], [5.978, 2.299, 9.549], [6.726, 4.185, 11.264], [9.772, 2.907, 13.519], [2.073, 2.758, 8.271], [2.046, 3.452, 17.971], [2.694, 9.351, 22.764], [6.122, 3.932, 20.259], [7.787, 8.413, 20.933], [0.942, 8.237, 23.05], [0.989, 8.155, 20.832], [8.127, 3.132, 20.988], [3.144, 1.341, 19.19], [0.158, 0.203, 19.609], [4.638, 7.363, 16.086], [4.37, 3.136, 21.034], [0.977, 6.054, 17.24], [2.63, 3.269, 20.029], [2.73, 7.097, 20.36], [5.622, 9.924, 19.188], [9.693, 0.324, 24.152], [7.941, 4.421, 24.578], [4.44, 4.421, 24.586], [9.611, 6.776, 19.469], [7.944, 1.616, 24.527], [0.945, 9.675, 24.576], [4.464, 8.112, 20.976], [6.759, 2.321, 16.77], [2.159, 5.268, 20.13], [9.692, 9.351, 22.763], [7.941, 9.673, 24.578], [4.442, 6.864, 24.529], [2.694, 5.571, 24.154], [9.689, 1.574, 22.568], [2.694, 0.32, 24.155], [0.939, 6.865, 24.521], [8.393, 0.278, 20.553], [0.938, 1.617, 24.525], [9.658, 1.886, 20.132], [9.653, 8.992, 20.031], [9.874, 4.211, 19.23], [6.193, 0.322, 24.155], [2.695, 4.101, 22.764], [7.941, 2.986, 23.052], [6.347, 7.23, 18.43], [6.188, 4.102, 22.765], [2.694, 1.574, 22.572], [4.443, 9.672, 24.582], [9.734, 5.613, 17.736], [6.187, 6.825, 22.573], [8.599, 7.019, 16.647], [6.19, 9.353, 22.762], [0.85, 2.824, 20.912], [9.692, 6.824, 22.568], [7.941, 8.237, 23.052], [6.191, 5.57, 24.156], [9.394, 5.257, 20.788], [4.952, 5.571, 20.236], [5.33, 8.617, 17.458], [6.15, 1.833, 19.769], [2.697, 6.931, 16.703], [0.945, 4.423, 24.578], [2.694, 6.824, 22.571], [4.446, 1.615, 24.531], [8.697, 4.025, 16.647], [7.944, 6.862, 24.522], [4.82, 1.306, 18.277], [6.176, 7.098, 20.353], [9.693, 4.099, 22.763], [4.442, 8.234, 23.054], [0.944, 2.986, 23.051], [9.693, 5.571, 24.152], [7.493, 5.541, 20.729], [6.498, 10.666, 20.781], [3.214, 7.795, 18.438], [4.441, 2.984, 23.055], [6.191, 1.576, 22.571], [6.163, 5.332, 15.79], [3.405, 3.624, 17.293], [1.542, 10.581, 17.231], [8.757, 2.043, 18.267], [4.841, 3.803, 13.895], [9.111, 9.043, 18.075], [3.885, 2.386, 16.531], [2.049, 1.514, 13.877], [4.42, 3.595, 18.511], [4.514, 10.388, 16.867], [5.48, 1.159, 14.78], [7.128, 4.075, 18.461], [8.369, 6.207, 10.644], [1.495, 1.706, 15.241], [3.536, 4.912, 16.495], [7.865, 3.058, 17.542], [1.91, 8.356, 15.722], [7.109, 9.064, 16.502], [8.574, 8.586, 16.688], [4.182, 7.722, 12.071], [0.842, 0.842, 13.017], [0.402, 8.108, 13.803]]}, "run_times": ["melt and quench of 2 cells with the learned potential PET-MAD, 64 runs (166 atoms): 2,567 to 7,205 s each on 4 vCPUs (AMD EPYC, Intel Xeon).", "r²SCAN relaxation, 128 runs (166 atoms): 124 to 1,775 s each on 16 vCPUs (AMD EPYC, Intel Xeon).", "HSE06 single point, 4 runs (166 atoms): 391 to 830 s each on 16 vCPUs (AMD EPYC)."]}